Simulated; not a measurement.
{"formula": "Sc8BiSb5", "space_group": "I-4", "property": "Mössbauer parameters", "of": {"nucleus": "121Sb"}, "method": {"name": "r²SCAN", "program": "dft", "known_error": "In our tests its isomer shifts missed 16 measured ones by 0.5 mm/s on average, and its quadrupole couplings missed 83 measured ones of various elements, three of them Sb's, by 10% in the median."}, "notes": ["The parameters are for atoms at rest. Velocities are for the γ ray of 37.13 keV. The coupling is eQVzz, for the ground level's tabulated quadrupole moment Q of −543 mb (Stone, IAEA, INDC(NDS)-0833, 2021). A site's number counts its element's sites in the structure's order.", "The hyperfine field rests on the calculated magnetic order, leaves out its orbital and dipolar parts, and isn't given as a value. At Sb in Pd₂MnSb it was 15% too large (Phys. Rev. C 13, OSTI 7362589).", "The isomer shift is against InSb, from the density at the nucleus by a straight line that is fitted to the measured shifts of 16 sites. In our tests that line put InSb itself at +0.47 mm/s, and not at zero. How well it ranks similar crystals hasn't been tested.", "Spin–orbit coupling is left out, which can move the gradients at and beside Bi and Sb. In our tests it moved some heavy elements' by next to nothing, and Bi's in Bi₂Se₃ by over half.", "The gradients are those of the magnetic state, whose order, uneven filling of the orbitals or slight distortion can give a site a gradient or an asymmetry that the structure's symmetry forbids.", "The remaining notes are on the crystal's structure and ground state.", "r²SCAN can give a metal moments that are too large, or that the real one lacks, and can choose the wrong order."], "structure": {"cell": {"a": 8.75, "c": 8.746}, "sites": [["Sc", "8g", 0.0788, 0.1738, 0.3013], ["Sc", "8g", 0.0783, 0.3313, 0.9527], ["Bi", "2a", 0, 0, 0], ["Sb", "2c", 0, 0.5, 0.25], ["Sb", "8g", 0.1259, 0.2496, 0.6267]], "relaxed_in": "r²SCAN", "starting_structure": "a calculated one from the Alexandria database"}, "values": {"sites": {"Sb1": {"isomer_shift_mm_per_s": 1.63, "quadrupole_coupling_mm_per_s": -1.92, "Vzz_1e21_V_per_m2": 4.37, "asymmetry": 0, "Vzz_axis": "along c", "contact_hyperfine_field_T": null}, "Sb2": {"isomer_shift_mm_per_s": 1.61, "quadrupole_coupling_mm_per_s": -1.94, "Vzz_1e21_V_per_m2": 4.42, "asymmetry": 0.24, "Vzz_axis": "at right angles to c", "contact_hyperfine_field_T": null}}, "mean_isomer_shift_mm_per_s": 1.61}, "ground_state": {"method": "r²SCAN", "program": "dft", "energy_above_hull_meV_per_atom": 25, "magnetic_order": "ferromagnetic"}, "notes_on_the_results": {"notes": ["At Sb1 the calculation gives a contact hyperfine field of −14.4 T, counted as positive along the crystal's net spin moment.", "At Sb2 the calculation gives a contact hyperfine field of −13.8 T, counted as positive along the crystal's net spin moment.", "By Löwdin's projections, Sb1's valence shell holds 1.58 s and 4.09 p electrons, of which the p orbital along the axis of Vzz holds 1.34 electrons, and the two across it 1.37 each on average; Sb2's valence shell holds 1.58 s and 4.08 p electrons, of which the p orbital along the axis of Vzz holds 1.34 electrons, and the two across it 1.37 each on average. These counts move charge from anions to cations, so they compare only between sites with like neighbours, and to about 0.03 electron. In our tests an imbalance of under 0.2 electron followed the gradient poorly. In a few test crystals an s electron was worth about −19 mm/s of shift, and a p electron +1."]}, "run_times": {"this_property": ["r²SCAN single point with electric field gradients, 2 runs (14 atoms, spin-polarised): 62 s (256 k-points) and 1.8 min (576 k-points) on 16 vCPUs (AMD EPYC).", "r²SCAN single point (14 atoms, 256 k-points, spin-polarised): 67 s on 16 vCPUs (AMD EPYC).", "Together these used 63 vCPU-minutes."]}}